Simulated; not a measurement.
{"formula": "BaSr2GaO4F", "space_group": "I4/mcm", "property": "point defect", "of": {"defect": "O vacancy"}, "method": {"name": "r²SCAN supercell at one k-point, searched from several starting structures in PBEsol, corrected for its size, and set against HSE06's band edges", "program": "VASP 6.6.1, with our DFT code for the band edges and the permittivity, and pydefect 0.10.1 for the correction", "known_error": "Seven anion vacancies' levels were 0.6 eV from measured ones on average; formation energies were 0.5 eV off for Schottky and Frenkel pairs, nearly all in halides, and a like calculation of neutral oxygen vacancies was 0.8 eV off."}, "notes": ["Charges from +2 to 0 were calculated, in a supercell of 72 atoms whose images lie 9.8 Å apart. There, at one mean-value k-point, away from Γ, VASP relaxed five defect structures with PBEsol, and then, with r²SCAN, the best at each charge that the defect held. A relaxation stops, often at its first step in the second functional, once it is predicted to gain under 4 meV more in the first or 8 meV in the second, and that gain is counted. One that runs out of steps may have up to 50 meV left. The size correction (after Kumagai and Oba) uses a static permittivity of 13.5 to 14.7 by axis.", "The remaining notes are on the crystal's structure and ground state.", "The gap in r²SCAN is typically 20 to 30% too narrow, by our tests."], "caution": "Some of these results are doubtful; see the notes after them.", "structure": {"cell": {"a": 6.904, "c": 11.427}, "sites": [["Ba", "4a", 0, 0, 0.25], ["Sr", "8h", 0.1676, 0.6676, 0], ["Ga", "4b", 0, 0.5, 0.25], ["O", "16l", 0.1432, 0.6432, 0.3577], ["F", "4c", 0, 0, 0]], "relaxed_in": "r²SCAN", "starting_structure": "a calculated one from the Materials Cloud three-dimensional crystals database, as copied in the data set Massive Atomic Diversity"}, "values": {"host_band_gap_eV": 5.73, "stable_charges": [2, 1, 0], "further_charges_may_be_stable": true, "transition_levels": [{"charges": "+2/+1", "above_valence_band_eV": 2.29, "below_conduction_band_eV": 3.44}, {"charges": "+1/0", "above_valence_band_eV": 2.79, "below_conduction_band_eV": 2.94}], "formation_energy_with_fermi_level_at_valence_band_top_eV": {"+2": -4.06, "+1": -1.77, "0": 1.02}, "formation_energy_with_fermi_level_in_mid_gap_eV": 1.02, "growth_for_these_energies": {"favours_the_defect": "most", "chemical_potentials_from_elements_at_0_K_eV": {"O": -4.14}, "in_equilibrium_with": ["solid Ba₃GaO₄F (structure by analogy)", "solid BaF₂ from the Materials Project", "solid BaGa₄ from the Materials Project", "solid SrO from the Materials Project"]}, "opposite_growth": {"chemical_potentials_from_elements_at_0_K_eV": {"O": -1.1}, "in_equilibrium_with": ["O₂ gas at 1000 K and 1 bar"], "adds_to_formation_energy_eV": 3.04}, "unpaired_electrons": {"+2": 0, "+1": 1, "0": 0}, "capture_of_a_carrier": {"charge_before": 1, "captures": "electron", "zero_phonon_line_eV": 2.94, "relaxation_energy_eV": 1.15, "mean_phonon_energy_meV": 48, "huang_rhys_factor": 24.2, "classical_barrier_to_nonradiative_capture_eV": 0.7, "emission_peak_if_radiative_eV": 1.79, "emission_width_at_300_K_eV": 0.65}}, "ground_state": {"method": "r²SCAN", "program": "our DFT code", "energy_above_hull_meV_per_atom": 0, "magnetic_order": "none"}, "notes_on_the_results": {"notes": ["Aligned by the mean electrostatic potential, HSE06's valence-band top lies 0.79 eV below r²SCAN's, and its conduction-band bottom 0.20 eV above r²SCAN's, whose gap is 4.75 eV with the supercell's settings. Unless it is said below, a deep level stays put while those edges move, so its depth changes by that edge's shift.", "At a charge of +2, its nearest Ga (at first 1.86 Å away) moves about 0.35 Å outwards. At a charge of +1, with one unpaired electron and 55% of the atoms' spin on one Ga and one O, its nearest Ga (at first 1.86 Å away) moves by under 0.05 Å on average. At a charge of 0, its nearest Ga (at first 1.86 Å away) moves about 0.25 Å inwards.", "At a charge of +1 the defect can capture an electron from the conduction-band bottom, which frees 2.94 eV. The atoms then move, by 3.0 amu^½ Å in mass-weighted distance, and give 1.15 eV to phonons, so the emission peaks at 1.79 eV. Of that relaxation, 0.41 eV is the correction for the cell's size, mostly for the ions' polarisation beyond it. The motion and its forces are only those within the cell. By the forces that set off that motion, the phonons' mean energy is 48 meV, and so the Huang–Rhys factor is 24. That makes the band 0.55 eV wide at half its height in the cold, and 0.65 eV at 300 K. The two states' parabolas cross 0.70 eV up, which is the classical barrier to capture without light. Any error in HSE06's gap passes into these energies. Stiff modes rule the phonons' mean energy, so the Huang–Rhys factor is a lower bound. The electron is taken from its band's edge, though by this method it first traps itself in this crystal, by perhaps 0.29 eV, which would lower the zero-phonon line by as much. In our tests in GaN, this method's emission peaks were 0.15 to 0.9 eV too low.", "No run was made at a negative charge, since the search stops where PBEsol shows no level of the defect's own for more electrons, so such a state isn't ruled out.", "F₂ and O₂ are taken as no richer than at 1000 K and 1 bar, and all else is at 0 K. With the Fermi level less than 2.03 eV above the valence-band top its energy is below zero, so it would form until it had pushed the Fermi level back.", "HSE06 often makes so wide a gap too narrow, by a few tenths of an eV or, in the widest, by over 2 eV, so levels may lie further from one edge or both than is given, and one just inside the true gap may be missed. The edges' error also passes into the formation energies of charged states, and of those with a shallow or localised carrier."]}, "run_times": {"this_property": ["Our DFT code, r²SCAN single point (18 atoms, 32 k-points): 5 s on 4 vCPUs (Intel Xeon 6975P-C).", "Our DFT code, HSE06 single point with band energies (18 atoms, 3×3×3 k-mesh, bands at 1 k-point): 40 s on 16 vCPUs (AMD EPYC).", "Our DFT code, r²SCAN single point with band energies (18 atoms, 75 k-points, bands at 4 k-points): 12 s on 4 vCPUs (AMD EPYC).", "Our DFT code, r²SCAN DFPT Γ-point phonons, permittivity and Born charges with their ground state (18 atoms, 32 k-points, further k-points of its own for the field's response): 28 s on 16 vCPUs (AMD EPYC).", "pydefect, finite-size charge corrections, 7 runs: 2 to 4 s each on 4 vCPUs, summing to 21 s.", "Its runs, timed or not, include those on the perfect crystal, and any on an element, but not those behind its hull of competing phases."]}}